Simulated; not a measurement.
{"formula": "ZnTiO3", "space_group": "R3c", "property": "Raman spectrum", "method": {"name": "harmonic modes at Γ, from force constants, Born charges and Raman tensors by perturbation theory in r²SCAN, with Placzek's formula for a powder's areas at 532 nm and 300 K, off resonance", "program": "The DFT code, with our own scripts for the modes, their symmetries and their areas", "known_error": "In our tests on 40 insulators, half of 110 measured Raman lines were met within 1.4%, and nine in ten within 7%; the line of largest area was the one that is measured strongest in 8 of 10 crystals (whose spectra we took from memory), and no efficiency was set against a measured one."}, "notes": ["Strongest means of largest area. Widths aren't calculated, and a narrow line may stand taller.", "Only a few kinds of bond are examined in naming a mode's motion, so it may also stretch others.", "The remaining notes are on the crystal's structure and ground state.", "A real form can lie above another if it is made at high pressure or temperature. DFT can also misrank two forms, as r²SCAN puts rutile above anatase, and hcp Co above bcc.", "In a wide-gap oxide of Ti, V, Nb, Ta, Mo or W, the gap in r²SCAN is typically 0 to 15% below the measured edge of absorption, by our tests."], "caution": "Some of these results are doubtful; see the notes after them.", "values": {"lines_allowed_by_symmetry": 13, "strongest_line_cm-1": 580, "strongest_line_percent_of_area": 26, "strongest_line_efficiency_1e-9_per_cm_per_sr": 1200, "total_efficiency_1e-9_per_cm_per_sr": 4500, "lines": [{"frequency_cm-1": 149, "symmetry": "E", "area_percent_of_strongest": 2, "kinetic_energy_and_motion": "Zn 62%, O 34%"}, {"frequency_cm-1": 154, "symmetry": "A1", "area_percent_of_strongest": 3, "kinetic_energy_and_motion": "Zn 59%, O 26%, Ti 15%"}, {"frequency_cm-1": 213, "symmetry": "E", "area_percent_of_strongest": 11, "kinetic_energy_and_motion": "Zn 51%, O 27%, Ti 22%"}, {"frequency_cm-1": 247, "symmetry": "E", "area_percent_of_strongest": 44, "kinetic_energy_and_motion": "O 50%, Ti 25%, Zn 25%"}, {"frequency_cm-1": 271, "symmetry": "E", "area_percent_of_strongest": 34, "kinetic_energy_and_motion": "O 75%, Ti 22%"}, {"frequency_cm-1": 279, "symmetry": "A1", "area_percent_of_strongest": 67, "kinetic_energy_and_motion": "Ti 51%, O 48%; stretches Ti–O"}, {"frequency_cm-1": 313, "symmetry": "E", "area_percent_of_strongest": 15, "kinetic_energy_and_motion": "Ti 51%, O 40%; stretches Ti–O"}, {"frequency_cm-1": 343, "symmetry": "E", "area_percent_of_strongest": 45, "kinetic_energy_and_motion": "O 83%"}, {"frequency_cm-1": 426, "symmetry": "A1", "area_percent_of_strongest": 2, "kinetic_energy_and_motion": "O 100%"}, {"frequency_cm-1": 447, "symmetry": "E", "area_percent_of_strongest": 14, "kinetic_energy_and_motion": "O 93%"}, {"frequency_cm-1": 572, "symmetry": "E", "area_percent_of_strongest": 32, "kinetic_energy_and_motion": "O 94%; stretches Ti–O"}, {"frequency_cm-1": 580, "symmetry": "A1", "area_percent_of_strongest": 100, "kinetic_energy_and_motion": "O 96%; stretches Ti–O"}, {"frequency_cm-1": 593, "symmetry": "E", "area_percent_of_strongest": 11, "kinetic_energy_and_motion": "O 75%, Ti 25%; stretches Ti–O"}], "optical_modes_by_where_symmetry_allows_them": {"Raman and infrared": "4A1 + 9E", "neither Raman nor infrared": "5A2"}, "mean_electronic_permittivity": 5.52}, "structure": {"cell": {"a": 5.083, "c": 13.752}, "sites": [["Zn", "6a", 0, 0, 0], ["Ti", "6a", 0, 0, 0.2204], ["O", "18b", 0.0429, 0.3434, 0.2829]], "relaxed_in": "r²SCAN", "starting_structure": "a calculated one from the Materials Project"}, "ground_state": {"method": "r²SCAN", "program": "dft", "energy_above_hull_meV_per_atom": 35, "magnetic_order": "none"}, "notes_on_the_results": {"notes": ["The line at 279 cm⁻¹ is 67% as strong as the strongest, so the calculation's error could make them change places.", "In the vibration at 580 cm⁻¹, with the largest move of an atom taken as 0.1 Å, the first-order changes of length include −0.07 to +0.11 Å for Ti–O (1.86 to 2.12 Å long, and changing most at 1.86) and −0.05 to −0.02 Å for Zn–O (2.01 to 2.24 Å long, and changing most at 2.01).", "Polar modes are given at their transverse frequencies, with only the Raman area that is scattered within about 15 cm⁻¹ of those. Their longitudinal and oblique waves scatter at other frequencies, up to 791 cm⁻¹, and are left out of the lines, the total and the shares.", "A separate calculation of its harmonic spectrum, by frozen waves, found no imaginary mode at its own wavevectors.", "The remaining notes are on the crystal's structure and ground state.", "Another structure of this formula, one from the Materials Project in space group R-3, lies 26 meV per atom below the crystal."]}, "run_times": {"this_property": ["r²SCAN DFPT Γ-point phonons, permittivity and Born charges with their ground state (10 atoms, 108 k-points, further k-points of its own for the field's response): 24 s on 4 vCPUs (AMD EPYC 9R45).", "r²SCAN DFPT Raman tensors and χ⁽²⁾ with their ground state (10 atoms, 3×3×3 k-mesh, 4×4×4 k-mesh for the density and further k-points of its own for the field's response): 30 s on 16 vCPUs (AMD EPYC).", "Together these used 9.6 vCPU-minutes."]}}